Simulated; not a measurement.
{"formula": "Ti3Ni4As4", "space_group": "Pm", "property": "band gap", "method": {"name": "HSE06, without phonons or spin–orbit coupling", "program": "dft", "known_error": "In our tests HSE06 closed several narrow gaps, of up to 0.3 eV, and an optical one of 0.75 eV. A zero can also be false where the real crystal has a lower symmetry."}, "structure": {"cell": {"a": 6.166, "b": 3.674, "c": 7.026, "beta": 90.35}, "sites": [["Ti", "1a", 0, 0, 0], ["Ti", "1a", 0.4921, 0, 0.1327], ["Ti", "1b", 0.5557, 0.5, 0.5052], ["Ni", "1a", 0.4066, 0, 0.7582], ["Ni", "1a", 0.8868, 0, 0.3769], ["Ni", "1b", 0.1734, 0.5, 0.2577], ["Ni", "1b", 0.6602, 0.5, 0.8763], ["As", "1a", 0.2636, 0, 0.4484], ["As", "1a", 0.7945, 0, 0.6946], ["As", "1b", 0.2747, 0.5, 0.9261], ["As", "1b", 0.7851, 0.5, 0.1932]], "relaxed_in": "r²SCAN", "starting_structure": "a calculated one from the Open Quantum Materials Database"}, "values": {"band_gap_eV": 0.0}, "ground_state": {"method": "r²SCAN", "program": "dft", "energy_above_hull_meV_per_atom": 0, "band_gap_eV": 0.0, "magnetic_order": "none"}, "notes_on_the_results": {"notes": ["The valence and conduction bands overlap, by at least 0.45 eV."]}, "run_times": {"this_property": ["HSE06 single point with band energies (11 atoms, 96 k-points, bands at 13 k-points): 42 s on 16 vCPUs (AMD EPYC)."]}}